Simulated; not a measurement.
{"series": "Gases splitting across As–As in amorphous As₂Se₃", "what_changes": "the gas", "about": "These values are gathered from the members' own records, and the series may have further members that aren't given here. A pair of members is compared in the methods that have both. The methods disagree on it if two put it in opposite orders, each by more than any stated margin, and it's otherwise too close to tell if one is within that margin. Signs are counted likewise. A percentage is null where the mean size is within the margin. Agreement between methods doesn't show that they're right.", "quantities": [{"quantity": "the lowest top over the free gas, in eV", "methods_and_checks": ["Plane-wave PAW DFT in VASP 6.6.1, at Γ, in periodic amorphous cells with no surface, which a learned potential quenched or annealed and DFT relaxed. The learned potential PET-MAD searched the bonds, and r²SCAN+rVV10 repeated a few. The other methods are single points at its structures. A molecule H–Y splits across a bond M–X, to give M–Y and X–H. It reacts, with no second one to help it, and energies have no zero-point term. A top is a path's highest saddle, and its barrier counts from the lowest minimum found before it, inside the film. A lowest value is among the few bonds that DFT repeated, and a typical one is a mean over about three near the potential's median. Energies over the free gas include the strain of making room in a cell of fixed volume, which a surface would spare, and which can outweigh the bonds' own energies in a dense film or for a large molecule. At a metal, Y usually ends among several cations, of which M is only one and needn't be the nearest, so a film's different bonds can give much the same products. In a silicate X may have no second Si, so that the reaction there cuts no bridge between two Si. These reactions missed our thin check against measurements: the lowest energies of reaction were about 1.1 eV (530%) too low, the measured ones lay between our lowest and typical ones, and one of three orders was wrong. In small molecules all four functionals put such tops about 0.2 eV (15%) under CCSD(T)'s, so their agreement doesn't bound the error. A typical value is also unsure by about 0.2 eV (11 to 27%), from the choice of bonds. In films with a metal, a harder search moved values by up to 0.4 eV (about half their size), and a large molecule's typical ones by far more."], "members": [{"member": "H₂", "r²SCAN+rVV10": 1.77, "r²SCAN": 1.89, "rev-vdW-DF2": 1.63, "PBE0-D3(BJ)": 1.81}, {"member": "NH₃", "note": "With the gas taken from the path's start, the film relaxes to a form 0.56 eV over its first, so energies over the bare film may be too high by as much, and the barrier off by as much.", "r²SCAN+rVV10": 1.14, "r²SCAN": 1.4, "rev-vdW-DF2": 1.04, "PBE0-D3(BJ)": 1.16}, {"member": "H₂O", "r²SCAN+rVV10": 1.08, "r²SCAN": 1.28, "rev-vdW-DF2": 0.93, "PBE0-D3(BJ)": 1.29}, {"member": "HF", "r²SCAN+rVV10": 0.76, "r²SCAN": 0.89, "rev-vdW-DF2": 0.73, "PBE0-D3(BJ)": 0.92}, {"member": "HCl", "note": "The path's stretches weren't all joined by saddles' own descents, so it may have a further hump.", "r²SCAN+rVV10": 0.54, "r²SCAN": 0.83, "rev-vdW-DF2": 0.4, "PBE0-D3(BJ)": 0.56}], "agreement": {"margin": 0.1, "all methods": {"on_each_member's_sign": {"agree": 5, "disagree": 0}, "on_each_pair's_order": {"agree": 8, "disagree": 1, "too_close_to_tell": 1}}, "r²SCAN against r²SCAN+rVV10": {"on_each_member's_sign": {"agree": 5, "disagree": 0}, "on_each_pair's_order": {"agree": 8, "disagree": 0, "too_close_to_tell": 2}, "mean_difference": 0.2, "mean_absolute_difference_as_percent_of_the_mean_size": 18.9, "mean_absolute_difference_in_changes_between_members_as_percent_of_their_mean_size": 16.5}, "rev-vdW-DF2 against r²SCAN+rVV10": {"on_each_member's_sign": {"agree": 5, "disagree": 0}, "on_each_pair's_order": {"agree": 9, "disagree": 0, "too_close_to_tell": 1}, "mean_difference": -0.112, "mean_absolute_difference_as_percent_of_the_mean_size": 10.6, "mean_absolute_difference_in_changes_between_members_as_percent_of_their_mean_size": 9.9}, "PBE0-D3(BJ) against r²SCAN+rVV10": {"on_each_member's_sign": {"agree": 5, "disagree": 0}, "on_each_pair's_order": {"agree": 9, "disagree": 0, "too_close_to_tell": 1}, "mean_difference": 0.09, "mean_absolute_difference_as_percent_of_the_mean_size": 8.5, "mean_absolute_difference_in_changes_between_members_as_percent_of_their_mean_size": 18.3}}}, {"quantity": "the barrier at the bond with the lowest top, in eV", "methods_and_checks": ["Plane-wave PAW DFT in VASP 6.6.1, at Γ, in periodic amorphous cells with no surface, which a learned potential quenched or annealed and DFT relaxed. The learned potential PET-MAD searched the bonds, and r²SCAN+rVV10 repeated a few. The other methods are single points at its structures. A molecule H–Y splits across a bond M–X, to give M–Y and X–H. It reacts, with no second one to help it, and energies have no zero-point term. A top is a path's highest saddle, and its barrier counts from the lowest minimum found before it, inside the film. A lowest value is among the few bonds that DFT repeated, and a typical one is a mean over about three near the potential's median. Energies over the free gas include the strain of making room in a cell of fixed volume, which a surface would spare, and which can outweigh the bonds' own energies in a dense film or for a large molecule. At a metal, Y usually ends among several cations, of which M is only one and needn't be the nearest, so a film's different bonds can give much the same products. In a silicate X may have no second Si, so that the reaction there cuts no bridge between two Si. These reactions missed our thin check against measurements: the lowest energies of reaction were about 1.1 eV (530%) too low, the measured ones lay between our lowest and typical ones, and one of three orders was wrong. In small molecules all four functionals put such tops about 0.2 eV (15%) under CCSD(T)'s, so their agreement doesn't bound the error. A typical value is also unsure by about 0.2 eV (11 to 27%), from the choice of bonds. In films with a metal, a harder search moved values by up to 0.4 eV (about half their size), and a large molecule's typical ones by far more."], "members": [{"member": "H₂", "r²SCAN+rVV10": 1.87, "r²SCAN": 1.9, "rev-vdW-DF2": 1.72, "PBE0-D3(BJ)": 1.95}, {"member": "NH₃", "note": "With the gas taken from the path's start, the film relaxes to a form 0.56 eV over its first, so energies over the bare film may be too high by as much, and the barrier off by as much.", "r²SCAN+rVV10": 0.88, "r²SCAN": 0.87, "rev-vdW-DF2": 0.85, "PBE0-D3(BJ)": 0.92}, {"member": "H₂O", "r²SCAN+rVV10": 1.44, "r²SCAN": 1.44, "rev-vdW-DF2": 1.26, "PBE0-D3(BJ)": 1.62}, {"member": "HF", "r²SCAN+rVV10": 1.22, "r²SCAN": 1.22, "rev-vdW-DF2": 1.13, "PBE0-D3(BJ)": 1.36}, {"member": "HCl", "note": "The path's stretches weren't all joined by saddles' own descents, so it may have a further hump.", "r²SCAN+rVV10": 0.99, "r²SCAN": 1.0, "rev-vdW-DF2": 0.88, "PBE0-D3(BJ)": 1.11}], "agreement": {"margin": 0.1, "all methods": {"on_each_member's_sign": {"agree": 5, "disagree": 0}, "on_each_pair's_order": {"agree": 9, "disagree": 0, "too_close_to_tell": 1}}, "r²SCAN against r²SCAN+rVV10": {"on_each_member's_sign": {"agree": 5, "disagree": 0}, "on_each_pair's_order": {"agree": 10, "disagree": 0}, "mean_difference": 0.006, "mean_absolute_difference_as_percent_of_the_mean_size": 0.8, "mean_absolute_difference_in_changes_between_members_as_percent_of_their_mean_size": 3.7}, "rev-vdW-DF2 against r²SCAN+rVV10": {"on_each_member's_sign": {"agree": 5, "disagree": 0}, "on_each_pair's_order": {"agree": 9, "disagree": 0, "too_close_to_tell": 1}, "mean_difference": -0.112, "mean_absolute_difference_as_percent_of_the_mean_size": 8.8, "mean_absolute_difference_in_changes_between_members_as_percent_of_their_mean_size": 14.8}, "PBE0-D3(BJ) against r²SCAN+rVV10": {"on_each_member's_sign": {"agree": 5, "disagree": 0}, "on_each_pair's_order": {"agree": 10, "disagree": 0}, "mean_difference": 0.112, "mean_absolute_difference_as_percent_of_the_mean_size": 8.8, "mean_absolute_difference_in_changes_between_members_as_percent_of_their_mean_size": 14.0}}}, {"quantity": "the lowest energy of reaction, in eV", "methods_and_checks": ["Plane-wave PAW DFT in VASP 6.6.1, at Γ, in periodic amorphous cells with no surface, which a learned potential quenched or annealed and DFT relaxed. The learned potential PET-MAD searched the bonds, and r²SCAN+rVV10 repeated a few. The other methods are single points at its structures. A molecule H–Y splits across a bond M–X, to give M–Y and X–H. It reacts, with no second one to help it, and energies have no zero-point term. A top is a path's highest saddle, and its barrier counts from the lowest minimum found before it, inside the film. A lowest value is among the few bonds that DFT repeated, and a typical one is a mean over about three near the potential's median. Energies over the free gas include the strain of making room in a cell of fixed volume, which a surface would spare, and which can outweigh the bonds' own energies in a dense film or for a large molecule. At a metal, Y usually ends among several cations, of which M is only one and needn't be the nearest, so a film's different bonds can give much the same products. In a silicate X may have no second Si, so that the reaction there cuts no bridge between two Si. These reactions missed our thin check against measurements: the lowest energies of reaction were about 1.1 eV (530%) too low, the measured ones lay between our lowest and typical ones, and one of three orders was wrong. In small molecules all four functionals put such tops about 0.2 eV (15%) under CCSD(T)'s, so their agreement doesn't bound the error. A typical value is also unsure by about 0.2 eV (11 to 27%), from the choice of bonds. In films with a metal, a harder search moved values by up to 0.4 eV (about half their size), and a large molecule's typical ones by far more."], "members": [{"member": "H₂", "r²SCAN+rVV10": 0.15, "r²SCAN": 0.21, "rev-vdW-DF2": 0.27, "PBE0-D3(BJ)": 0.12}, {"member": "NH₃", "r²SCAN+rVV10": 0.49, "r²SCAN": 0.74, "rev-vdW-DF2": 0.52, "PBE0-D3(BJ)": 0.43}, {"member": "H₂O", "r²SCAN+rVV10": 0.28, "r²SCAN": 0.48, "rev-vdW-DF2": 0.38, "PBE0-D3(BJ)": 0.36}, {"member": "HF", "r²SCAN+rVV10": -0.07, "r²SCAN": 0.08, "rev-vdW-DF2": 0.0, "PBE0-D3(BJ)": 0.12}, {"member": "HCl", "r²SCAN+rVV10": -0.1, "r²SCAN": 0.19, "rev-vdW-DF2": -0.16, "PBE0-D3(BJ)": -0.21}], "agreement": {"margin": 0.1, "all methods": {"on_each_member's_sign": {"agree": 3, "disagree": 1, "too_close_to_tell": 1}, "on_each_pair's_order": {"agree": 6, "disagree": 1, "too_close_to_tell": 3}}, "r²SCAN against r²SCAN+rVV10": {"on_each_member's_sign": {"agree": 3, "disagree": 0, "too_close_to_tell": 2}, "on_each_pair's_order": {"agree": 8, "disagree": 0, "too_close_to_tell": 2}, "mean_difference": 0.19, "mean_absolute_difference_as_percent_of_the_mean_size": 87.2, "mean_absolute_difference_in_changes_between_members_as_percent_of_their_mean_size": 36.6}, "rev-vdW-DF2 against r²SCAN+rVV10": {"on_each_member's_sign": {"agree": 3, "disagree": 0, "too_close_to_tell": 2}, "on_each_pair's_order": {"agree": 9, "disagree": 0, "too_close_to_tell": 1}, "mean_difference": 0.052, "mean_absolute_difference_as_percent_of_the_mean_size": 34.9, "mean_absolute_difference_in_changes_between_members_as_percent_of_their_mean_size": 28.1}, "PBE0-D3(BJ) against r²SCAN+rVV10": {"on_each_member's_sign": {"agree": 3, "disagree": 0, "too_close_to_tell": 2}, "on_each_pair's_order": {"agree": 7, "disagree": 0, "too_close_to_tell": 3}, "mean_difference": 0.014, "mean_absolute_difference_as_percent_of_the_mean_size": 43.1, "mean_absolute_difference_in_changes_between_members_as_percent_of_their_mean_size": 48.4}}}, {"quantity": "a typical top over the free gas, in eV", "methods_and_checks": ["Plane-wave PAW DFT in VASP 6.6.1, at Γ, in periodic amorphous cells with no surface, which a learned potential quenched or annealed and DFT relaxed. The learned potential PET-MAD searched the bonds, and r²SCAN+rVV10 repeated a few. The other methods are single points at its structures. A molecule H–Y splits across a bond M–X, to give M–Y and X–H. It reacts, with no second one to help it, and energies have no zero-point term. A top is a path's highest saddle, and its barrier counts from the lowest minimum found before it, inside the film. A lowest value is among the few bonds that DFT repeated, and a typical one is a mean over about three near the potential's median. Energies over the free gas include the strain of making room in a cell of fixed volume, which a surface would spare, and which can outweigh the bonds' own energies in a dense film or for a large molecule. At a metal, Y usually ends among several cations, of which M is only one and needn't be the nearest, so a film's different bonds can give much the same products. In a silicate X may have no second Si, so that the reaction there cuts no bridge between two Si. These reactions missed our thin check against measurements: the lowest energies of reaction were about 1.1 eV (530%) too low, the measured ones lay between our lowest and typical ones, and one of three orders was wrong. In small molecules all four functionals put such tops about 0.2 eV (15%) under CCSD(T)'s, so their agreement doesn't bound the error. A typical value is also unsure by about 0.2 eV (11 to 27%), from the choice of bonds. In films with a metal, a harder search moved values by up to 0.4 eV (about half their size), and a large molecule's typical ones by far more."], "members": [{"member": "H₂", "note": "It's over 2 bonds. The potential found a path of this reaction's own at only 5 of 32 random bonds.", "r²SCAN+rVV10": 1.86, "r²SCAN": 1.97, "rev-vdW-DF2": 1.71, "PBE0-D3(BJ)": 1.9}, {"member": "NH₃", "note": "It's over 3 bonds. The potential found a path of this reaction's own at only 14 of 32 random bonds. M and X stay bonded at 1 of them. A doubt at one of them: With the gas taken from the path's start, the film relaxes to a form 0.24 eV over its first, so energies over the bare film may be too high by as much, and the barrier off by as much.", "r²SCAN+rVV10": 2.03, "r²SCAN": 2.29, "rev-vdW-DF2": 1.92, "PBE0-D3(BJ)": 1.99}, {"member": "H₂O", "note": "It's over 3 bonds. The potential found a path of this reaction's own at only 19 of 32 random bonds. M and X stay bonded at 1 of them. A doubt at one of them: The path's stretches weren't all joined by saddles' own descents, so it may have a further hump.", "r²SCAN+rVV10": 1.85, "r²SCAN": 2.06, "rev-vdW-DF2": 1.73, "PBE0-D3(BJ)": 2.02}, {"member": "HF", "note": "It's over 3 bonds. A doubt at one of them: The path's stretches weren't all joined by saddles' own descents, so it may have a further hump. A doubt at one of them: The path's stretches weren't all joined by saddles' own descents, so it may have a further hump.", "r²SCAN+rVV10": 1.46, "r²SCAN": 1.6, "rev-vdW-DF2": 1.34, "PBE0-D3(BJ)": 1.66}, {"member": "HCl", "note": "It's over 3 bonds. The potential found a path of this reaction's own at only 20 of 32 random bonds. M and X stay bonded at 1 of them.", "r²SCAN+rVV10": 1.23, "r²SCAN": 1.52, "rev-vdW-DF2": 0.97, "PBE0-D3(BJ)": 1.33}], "agreement": {"margin": 0.1, "all methods": {"on_each_member's_sign": {"agree": 5, "disagree": 0}, "on_each_pair's_order": {"agree": 6, "disagree": 0, "too_close_to_tell": 4}}, "r²SCAN against r²SCAN+rVV10": {"on_each_member's_sign": {"agree": 5, "disagree": 0}, "on_each_pair's_order": {"agree": 8, "disagree": 0, "too_close_to_tell": 2}, "mean_difference": 0.202, "mean_absolute_difference_as_percent_of_the_mean_size": 12.0, "mean_absolute_difference_in_changes_between_members_as_percent_of_their_mean_size": 24.0}, "rev-vdW-DF2 against r²SCAN+rVV10": {"on_each_member's_sign": {"agree": 5, "disagree": 0}, "on_each_pair's_order": {"agree": 9, "disagree": 0, "too_close_to_tell": 1}, "mean_difference": -0.152, "mean_absolute_difference_as_percent_of_the_mean_size": 9.0, "mean_absolute_difference_in_changes_between_members_as_percent_of_their_mean_size": 16.5}, "PBE0-D3(BJ) against r²SCAN+rVV10": {"on_each_member's_sign": {"agree": 5, "disagree": 0}, "on_each_pair's_order": {"agree": 7, "disagree": 0, "too_close_to_tell": 3}, "mean_difference": 0.094, "mean_absolute_difference_as_percent_of_the_mean_size": 6.5, "mean_absolute_difference_in_changes_between_members_as_percent_of_their_mean_size": 30.5}}}, {"quantity": "a typical barrier, in eV", "methods_and_checks": ["Plane-wave PAW DFT in VASP 6.6.1, at Γ, in periodic amorphous cells with no surface, which a learned potential quenched or annealed and DFT relaxed. The learned potential PET-MAD searched the bonds, and r²SCAN+rVV10 repeated a few. The other methods are single points at its structures. A molecule H–Y splits across a bond M–X, to give M–Y and X–H. It reacts, with no second one to help it, and energies have no zero-point term. A top is a path's highest saddle, and its barrier counts from the lowest minimum found before it, inside the film. A lowest value is among the few bonds that DFT repeated, and a typical one is a mean over about three near the potential's median. Energies over the free gas include the strain of making room in a cell of fixed volume, which a surface would spare, and which can outweigh the bonds' own energies in a dense film or for a large molecule. At a metal, Y usually ends among several cations, of which M is only one and needn't be the nearest, so a film's different bonds can give much the same products. In a silicate X may have no second Si, so that the reaction there cuts no bridge between two Si. These reactions missed our thin check against measurements: the lowest energies of reaction were about 1.1 eV (530%) too low, the measured ones lay between our lowest and typical ones, and one of three orders was wrong. In small molecules all four functionals put such tops about 0.2 eV (15%) under CCSD(T)'s, so their agreement doesn't bound the error. A typical value is also unsure by about 0.2 eV (11 to 27%), from the choice of bonds. In films with a metal, a harder search moved values by up to 0.4 eV (about half their size), and a large molecule's typical ones by far more."], "members": [{"member": "H₂", "note": "It's over 2 bonds. The potential found a path of this reaction's own at only 5 of 32 random bonds.", "r²SCAN+rVV10": 1.87, "r²SCAN": 1.89, "rev-vdW-DF2": 1.71, "PBE0-D3(BJ)": 1.96}, {"member": "NH₃", "note": "It's over 3 bonds. The potential found a path of this reaction's own at only 14 of 32 random bonds. M and X stay bonded at 1 of them. A doubt at one of them: With the gas taken from the path's start, the film relaxes to a form 0.24 eV over its first, so energies over the bare film may be too high by as much, and the barrier off by as much.", "r²SCAN+rVV10": 2.26, "r²SCAN": 2.26, "rev-vdW-DF2": 2.13, "PBE0-D3(BJ)": 2.32}, {"member": "H₂O", "note": "It's over 3 bonds. The potential found a path of this reaction's own at only 19 of 32 random bonds. M and X stay bonded at 1 of them. A doubt at one of them: The path's stretches weren't all joined by saddles' own descents, so it may have a further hump.", "r²SCAN+rVV10": 2.31, "r²SCAN": 2.33, "rev-vdW-DF2": 2.14, "PBE0-D3(BJ)": 2.45}, {"member": "HF", "note": "It's over 3 bonds. A doubt at one of them: The path's stretches weren't all joined by saddles' own descents, so it may have a further hump. A doubt at one of them: The path's stretches weren't all joined by saddles' own descents, so it may have a further hump.", "r²SCAN+rVV10": 1.73, "r²SCAN": 1.74, "rev-vdW-DF2": 1.56, "PBE0-D3(BJ)": 1.86}, {"member": "HCl", "note": "It's over 3 bonds. The potential found a path of this reaction's own at only 20 of 32 random bonds. M and X stay bonded at 1 of them.", "r²SCAN+rVV10": 1.32, "r²SCAN": 1.33, "rev-vdW-DF2": 1.1, "PBE0-D3(BJ)": 1.53}], "agreement": {"margin": 0.1, "all methods": {"on_each_member's_sign": {"agree": 5, "disagree": 0}, "on_each_pair's_order": {"agree": 8, "disagree": 0, "too_close_to_tell": 2}}, "r²SCAN against r²SCAN+rVV10": {"on_each_member's_sign": {"agree": 5, "disagree": 0}, "on_each_pair's_order": {"agree": 9, "disagree": 0, "too_close_to_tell": 1}, "mean_difference": 0.012, "mean_absolute_difference_as_percent_of_the_mean_size": 0.6, "mean_absolute_difference_in_changes_between_members_as_percent_of_their_mean_size": 2.0}, "rev-vdW-DF2 against r²SCAN+rVV10": {"on_each_member's_sign": {"agree": 5, "disagree": 0}, "on_each_pair's_order": {"agree": 9, "disagree": 0, "too_close_to_tell": 1}, "mean_difference": -0.17, "mean_absolute_difference_as_percent_of_the_mean_size": 9.0, "mean_absolute_difference_in_changes_between_members_as_percent_of_their_mean_size": 7.6}, "PBE0-D3(BJ) against r²SCAN+rVV10": {"on_each_member's_sign": {"agree": 5, "disagree": 0}, "on_each_pair's_order": {"agree": 8, "disagree": 0, "too_close_to_tell": 2}, "mean_difference": 0.126, "mean_absolute_difference_as_percent_of_the_mean_size": 6.6, "mean_absolute_difference_in_changes_between_members_as_percent_of_their_mean_size": 13.9}}}, {"quantity": "a typical energy of reaction, in eV", "methods_and_checks": ["Plane-wave PAW DFT in VASP 6.6.1, at Γ, in periodic amorphous cells with no surface, which a learned potential quenched or annealed and DFT relaxed. The learned potential PET-MAD searched the bonds, and r²SCAN+rVV10 repeated a few. The other methods are single points at its structures. A molecule H–Y splits across a bond M–X, to give M–Y and X–H. It reacts, with no second one to help it, and energies have no zero-point term. A top is a path's highest saddle, and its barrier counts from the lowest minimum found before it, inside the film. A lowest value is among the few bonds that DFT repeated, and a typical one is a mean over about three near the potential's median. Energies over the free gas include the strain of making room in a cell of fixed volume, which a surface would spare, and which can outweigh the bonds' own energies in a dense film or for a large molecule. At a metal, Y usually ends among several cations, of which M is only one and needn't be the nearest, so a film's different bonds can give much the same products. In a silicate X may have no second Si, so that the reaction there cuts no bridge between two Si. These reactions missed our thin check against measurements: the lowest energies of reaction were about 1.1 eV (530%) too low, the measured ones lay between our lowest and typical ones, and one of three orders was wrong. In small molecules all four functionals put such tops about 0.2 eV (15%) under CCSD(T)'s, so their agreement doesn't bound the error. A typical value is also unsure by about 0.2 eV (11 to 27%), from the choice of bonds. In films with a metal, a harder search moved values by up to 0.4 eV (about half their size), and a large molecule's typical ones by far more."], "members": [{"member": "H₂", "note": "It's over 2 bonds. The potential found a path of this reaction's own at only 5 of 32 random bonds.", "r²SCAN+rVV10": 0.51, "r²SCAN": 0.6, "rev-vdW-DF2": 0.51, "PBE0-D3(BJ)": 0.32}, {"member": "NH₃", "note": "It's over 3 bonds. The potential found a path of this reaction's own at only 14 of 32 random bonds. M and X stay bonded at 1 of them. A doubt at one of them: With the gas taken from the path's start, the film relaxes to a form 0.24 eV over its first, so energies over the bare film may be too high by as much, and the barrier off by as much.", "r²SCAN+rVV10": 0.85, "r²SCAN": 1.1, "rev-vdW-DF2": 0.87, "PBE0-D3(BJ)": 0.74}, {"member": "H₂O", "note": "It's over 3 bonds. The potential found a path of this reaction's own at only 19 of 32 random bonds. M and X stay bonded at 1 of them.", "r²SCAN+rVV10": 0.9, "r²SCAN": 1.11, "rev-vdW-DF2": 0.86, "PBE0-D3(BJ)": 1.01}, {"member": "HF", "note": "It's over 3 bonds.", "r²SCAN+rVV10": 0.58, "r²SCAN": 0.72, "rev-vdW-DF2": 0.53, "PBE0-D3(BJ)": 0.71}, {"member": "HCl", "note": "It's over 3 bonds. The potential found a path of this reaction's own at only 20 of 32 random bonds. M and X stay bonded at 1 of them.", "r²SCAN+rVV10": 0.28, "r²SCAN": 0.56, "rev-vdW-DF2": 0.22, "PBE0-D3(BJ)": 0.24}], "agreement": {"margin": 0.1, "all methods": {"on_each_member's_sign": {"agree": 5, "disagree": 0}, "on_each_pair's_order": {"agree": 6, "disagree": 0, "too_close_to_tell": 4}}, "r²SCAN against r²SCAN+rVV10": {"on_each_member's_sign": {"agree": 5, "disagree": 0}, "on_each_pair's_order": {"agree": 7, "disagree": 0, "too_close_to_tell": 3}, "mean_difference": 0.194, "mean_absolute_difference_as_percent_of_the_mean_size": 31.1, "mean_absolute_difference_in_changes_between_members_as_percent_of_their_mean_size": 31.0}, "rev-vdW-DF2 against r²SCAN+rVV10": {"on_each_member's_sign": {"agree": 5, "disagree": 0}, "on_each_pair's_order": {"agree": 8, "disagree": 0, "too_close_to_tell": 2}, "mean_difference": -0.026, "mean_absolute_difference_as_percent_of_the_mean_size": 5.4, "mean_absolute_difference_in_changes_between_members_as_percent_of_their_mean_size": 13.3}, "PBE0-D3(BJ) against r²SCAN+rVV10": {"on_each_member's_sign": {"agree": 5, "disagree": 0}, "on_each_pair's_order": {"agree": 6, "disagree": 0, "too_close_to_tell": 4}, "mean_difference": -0.02, "mean_absolute_difference_as_percent_of_the_mean_size": 18.6, "mean_absolute_difference_in_changes_between_members_as_percent_of_their_mean_size": 54.4}}}]}